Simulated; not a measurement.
{"formula": "CsCdAuS2", "space_group": "Cmme", "property": "Bader charges", "method": {"name": "r²SCAN+rVV10, with Bader's analysis of the density", "program": "our DFT code", "known_error": "In our tests on over 100 crystals, our DFT code's and VASP's mean charges of an element differed by 0.01 e in the median, and by about 0.3 e at most, in perchlorates, where our DFT code's match a calculation with all the electrons."}, "notes": ["A Bader charge is not an oxidation state: in a salt it's usually smaller, and in an alloy it also counts how the atoms share the space.", "Our own script averages the atoms' charges, and gives any maximum of the density on a bond between two like atoms of a non-metal or metalloid to those atoms.", "The values leave out spin–orbit coupling.", "The remaining notes are on the crystal's structure and ground state.", "The gap in r²SCAN+rVV10 is typically 20 to 30% too narrow, by our tests.", "With spin–orbit coupling a gap in r²SCAN+rVV10 is usually too narrow, so it needn't be nearer the real one than the gap without."], "structure": {"cell": {"a": 6.532, "b": 13.949, "c": 6.056}, "sites": [["Cs", "4g", 0, 0.25, 0.2713], ["Cd", "4a", 0.25, 0, 0], ["Au", "4d", 0, 0, 0.5], ["S", "8m", 0, 0.1103, 0.7869]], "relaxed_in": "r²SCAN+rVV10", "starting_structure": "a measured one from the Crystallography Open Database"}, "values": {"mean_charges_e": {"Cs": 0.83, "Cd": 0.89, "Au": 0.0, "S": -0.86}, "mean_basin_volumes_Å3": {"Cs": 36.6, "Cd": 18.2, "Au": 26.2, "S": 28.5}}, "ground_state": {"method": "r²SCAN+rVV10", "program": "our DFT code", "energy_above_hull_meV_per_atom": 0, "magnetic_order": "none"}, "run_times": {"this_property": ["Our DFT code, r²SCAN+rVV10 single point with Bader charges (10 atoms, 144 k-points): 36 s on 4 vCPUs (AMD EPYC)."]}}